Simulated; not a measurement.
{"formula": "BaCu2P2", "space_group": "I4/mmm", "property": "orbital make-up of the electronic states", "method": {"name": "r²SCAN, with Löwdin's projections of the states", "program": "our DFT code", "known_error": "In our tests on 61 crystals, our DFT code and VASP agreed within 0.05 eV on a centre and 1 point on a share nine times in ten, but another choice of orbitals often changes a share by 10 to 60% of itself, and typically moves a centre by 0.1 eV, or by 0.3 for an early metal's d and 0.7 for a metal's p."}, "notes": ["Our DFT code projects the states on free atoms' orbitals, made orthogonal by Löwdin's method, and our own script averages over energy, so counts and shares are approximate.", "A shell's centre is the mean energy of the middle 80% of its filled states, over all its element's atoms, and its marks are the means around their 10% and 90% points. Its count includes its share of the bonds, so a formally empty shell has one too.", "Energies are from the Fermi level, and states are counted down to −12 eV, or −17 for Ba 5p and P 3p. A shell may have gaps between its marks, so its centre is a mean and needn't be a level. Weight in a distant band can pull a mark far out, and the centre too.", "Densities of states are of both spins, and are converged to about 5%, except beside narrow peaks and in dips. Those at the Fermi level are averaged over about 0.1 eV, so beside a steep edge they take in its tail.", "The rest of the states lies in shells that aren't named, such as most elements' outer s, or in no orbital, as between the atoms. Most metals' empty p shells aren't projected on, so their neighbours' counts and shares take in part of that weight.", "The empty d shell of Ba is projected on for the shares, and not for the counts.", "The d shell of Ba is wide enough to take in part of the neighbours' states, so its weight at the Fermi level can be too high.", "These states are calculated without spin–orbit coupling, which would split Ba 5p."], "caution": "The crystal's structure or ground state is in some doubt; see the notes after the results.", "structure": {"cell": {"a": 4.304, "c": 9.701}, "sites": [["Ba", "2a", 0, 0, 0], ["Cu", "4d", 0, 0.5, 0.25], ["P", "4e", 0, 0, 0.3744]], "relaxed_in": "r²SCAN", "starting_structure": "a calculated one from the Open Quantum Materials Database"}, "values": {"filled_shells": {"Ba 5p": {"electrons_per_atom": 6.0, "centre_eV": -13.54, "lower_mark_eV": -14.3, "upper_mark_eV": -11.0}, "Cu 3d": {"electrons_per_atom": 9.8, "centre_eV": -3.42, "lower_mark_eV": -4.6, "upper_mark_eV": -2.2}, "P 3p": {"electrons_per_atom": 4.2, "centre_eV": -4.0, "lower_mark_eV": -7.2, "upper_mark_eV": -1.3}}, "states_at_the_fermi_level_per_eV_per_atom": 0.13, "mean_states_per_eV_per_atom_in_ranges_from_the_fermi_level": {"−1.5 to 0 eV": 0.27, "−0.3 to 0 eV": 0.13, "0 to 0.3 eV": 0.18, "0 to 1.5 eV": 0.3}, "shares_at_the_fermi_level_percent": {"P 3p": 43, "Ba 5d": 23, "Cu 3d": 18, "the rest": 17}, "states_at_the_fermi_level_per_eV_per_atom_of_its_element": {"Ba 5d": 0.15, "Cu 3d": 0.056, "P 3p": 0.14}}, "ground_state": {"method": "r²SCAN", "program": "our DFT code", "energy_above_hull_meV_per_atom": 77, "magnetic_order": "none"}, "notes_on_the_results": {"notes": ["Within 1.5 eV of the Fermi level the density of states, per eV and atom and averaged over about 0.1 eV, is highest (0.51) at the lower end of that range. Within 1.5 eV of the Fermi level it is lowest (0.13) at +0.05 eV.", "The remaining notes are on the crystal's structure and ground state.", "Started from a learned potential's guess instead, DFT relaxes the crystal into another form, with space group I4/mmm and 19.24 Å³ per atom, which is 55 meV per atom lower.", "Another structure of this formula, one built by analogy with a form of BaCu₂As₂, in space group I4/mmm too, with much the same sites but 7% larger in volume, lies 55 meV per atom below the crystal."]}, "run_times": {"this_property": ["Our DFT code, r²SCAN single point with density of states, 2 runs (5 atoms, 9×9×9 k-mesh, 17×17×17 k-mesh for the density of states): 57 to 58 s each on 4 vCPUs (Intel Xeon).", "Of these, the runs added for the analysis of the shells (methods run: r²SCAN) used 3.8 vCPU-minutes.", "Of these, the runs added for the analysis of the Fermi level (methods run: r²SCAN) used 3.9 vCPU-minutes.", "A calculation may also rest on runs that weren't added for it."]}}